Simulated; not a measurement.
{"formula": "YCuF6", "space_group": "R-3", "property": "dielectric response", "method": {"name": "r²SCAN finite displacements for the vibrations and the Born charges, by forces and Berry phases, and HSE06 perturbation theory for the electronic permittivity, at 0 K, in its magnetic order and averaged over that order's domains", "program": "dft", "known_error": "In our tests of this method on magnetic insulators in which HSE06 gave a value, most of them with a U, the electronic permittivity was typically 5% from the measured one (12 crystals, whose mean errors reached 10%), and the static one typically 7% (15, many measured at room temperature, whose mean errors reached 21%)."}, "notes": ["Perturbation theory here doesn't take r²SCAN with spin, so the electronic permittivity is HSE06's, on the same structure.", "The indices and the reflectance, at normal incidence, hold well below the gap and above the vibrations, and the polarisability is by Clausius and Mossotti's relation. A single permittivity is a mean over directions, and the single index and the reflectance follow from the mean electronic permittivity. The principal indices are listed lowest first, and the birefringence is their spread.", "Tensors have x along a and y in the plane of a and b, and a Born tensor is that of the atom at its site's listed position, with a row for each direction of the field.", "The listed frequencies are harmonic, at Γ and transverse, with each degenerate set given once. Stability away from Γ wasn't calculated.", "The remaining notes are on the crystal's structure and ground state.", "r²SCAN can choose the wrong magnetic order, or give one to a crystal that really has none."], "caution": "The crystal's structure or ground state is in some doubt; see the notes after the results.", "structure": {"cell": {"a": 5.182, "c": 14.184}, "sites": [["Y", "3a", 0, 0, 0], ["Cu", "3b", 0, 0, 0.5], ["F", "18f", 0.0155, 0.3022, 0.5775]], "relaxed_in": "r²SCAN", "starting_structure": "a calculated one from the Alexandria database"}, "values": {"static_permittivity": 6.93, "electronic_permittivity": 2.58, "ionic_permittivity": 4.35, "refractive_index": 1.61, "principal_refractive_indices": [1.596, 1.596, 1.631], "birefringence": 0.035, "reflectance_below_the_gap": 0.054, "electronic_polarisability_Å3_per_formula_unit": 9.07, "static_permittivity_tensor": [[6.61, 0, 0], [0, 6.61, 0], [0, 0, 7.58]], "electronic_permittivity_tensor": [[2.55, 0, 0], [0, 2.55, 0], [0, 0, 2.66]], "born_charges_e": [{"site": "Y", "mean": 4.23, "tensor": [[4.08, -0.67, 0], [0.67, 4.08, 0], [0, 0, 4.52]]}, {"site": "Cu", "mean": 2.66, "tensor": [[2.6, 0.24, 0], [-0.24, 2.6, 0], [0, 0, 2.79]]}, {"site": "F", "mean": -1.15, "tensor": [[-0.64, 0.11, 0.09], [-0.03, -1.59, -0.83], [-0.02, -0.84, -1.22]]}], "infrared_active_frequencies_cm-1": [151, 152, 200, 244, 329, 337, 485, 485], "permittivity_that_each_adds": [0.74, 1.06, 0.55, 0.3, 0.15, 0.36, 0.74, 0.44], "other_optical_frequencies_cm-1": [124, 210, 265, 284, 457, 581], "highest_polar_longitudinal_frequency_cm-1": 616}, "ground_state": {"method": "r²SCAN", "program": "dft", "energy_above_hull_meV_per_atom": 58, "magnetic_order": "antiferromagnetic"}, "notes_on_the_results": {"notes": ["Of the 4.35 that the ions add to the mean permittivity, 1.06 comes from the vibration at 152 cm⁻¹ (kinetic energy 70% F and 28% Y), 0.74 from that at 151 cm⁻¹ (61% F and 36% Y) and 0.74 from that at 485 cm⁻¹ (74% F and 25% Cu). The polar vibrations' mean frequency, weighted by what each adds and taken over inverse squares, is 202 cm⁻¹.", "The lowest optical vibration's kinetic energy is 100% F, and the highest one's 100% F.", "The structure's symmetry forbids piezoelectricity.", "For comparison, the crystal was relaxed again and calculated wholly in PBEsol, with a U of 7 eV on Cu. Its volume there is 3.0% larger. Its gap on the k-mesh is then 1.97 eV. That gives a mean electronic permittivity of 3.16 and a static one of 7.65, with the lowest vibration at 105 cm⁻¹. That relaxation, and any run in PBEsol with phonons or Berry phases, count in this record's times, but not in its values.", "The remaining notes are on the crystal's structure and ground state.", "Without a U, the gap in r²SCAN of a compound with moments on an open d shell can be several times too narrow."]}, "run_times": {"this_property": ["r²SCAN finite-difference Γ-point phonons with their ground state (16 atoms, 80 k-points, spin-polarised): 7.5 min on 16 vCPUs (Intel Xeon).", "r²SCAN single point with Berry-phase polarisation, 25 runs (16 atoms, 144 k-points, spin-polarised): 14 to 53 s each on 16 vCPUs, summing to 14 min.", "HSE06 single point (16 atoms, 24 k-points, spin-polarised): 64 s on 16 vCPUs (Intel Xeon).", "HSE06 DFPT permittivity and Born charges with their ground state (16 atoms, 24 k-points, further k-points of its own for the field's response, spin-polarised): 7.5 min on 32 vCPUs (Intel Xeon).", "PBEsol+U single point (16 atoms, 48 k-points, spin-polarised): 19 s on 4 vCPUs (AMD EPYC).", "PBEsol+U single point (16 atoms, 168 k-points, spin-polarised): 15 s on 16 vCPUs (AMD EPYC).", "PBEsol+U relaxation (16 atoms, 48 k-points, spin-polarised, 6 steps): 13 s on 16 vCPUs (AMD EPYC).", "PBEsol+U single point with band energies, 2 runs (16 atoms, 168 k-points, spin-polarised): 26 s (bands at 132 k-points) and 26 s (bands at 68 k-points) on 16 vCPUs (AMD EPYC).", "PBEsol+U DFPT Γ-point phonons, permittivity and Born charges with their ground state (16 atoms, 75 k-points, further k-points of its own for the field's response, spin-polarised): 94 s on 16 vCPUs (AMD EPYC).", "Together these used 11 vCPU-hours."]}}